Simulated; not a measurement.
{"formula": "LiSr2Fe2N3", "space_group": "C2/c", "property": "surface energy and band edges", "of": {"face": "(0 1 0)", "termination": "2 Sr, with N at 0.24 Å beneath it as cut"}, "method": {"name": "r²SCAN on a slab, with HSE06 for the band edges that are marked so", "program": "dft", "known_error": "Magnets with a gap are untested, and on ten faces of other crystals ionisation energies were on average 0.8 eV too low in r²SCAN and 0.4 eV off in HSE06, and up to 1.7 and 1.1 too low."}, "notes": ["The slab was started in the crystal's magnetic order, and no other was tried at the face.", "The band edges are the crystal's own, and leave out the face's states in the gap.", "The moments are sizes, for each element's outermost atoms, however deep those lie. Each is within a sphere whose radius is about 0.4 of its atom's shortest bond, so a change in that bond at the face changes the value by that alone.", "The cut breaks 18.6 Sr–N (2.57 to 2.66 Å) bonds per nm², for the two new faces together.", "The slab's atoms weren't shaken in DFT, so any distortion that orders the orbitals at the face may have been missed. In our tests with a U on six faces whose ions have a choice of orbitals, shaking lowered two surface energies, by 12 and 23%.", "The slab is bare and stoichiometric. A learned potential (PET-OMat) chose its cut and starting positions, from which r²SCAN relaxed it, with its middle held. A reconstruction may have been missed.", "The remaining notes are on the crystal's structure and ground state.", "r²SCAN can choose the wrong magnetic order, or give one to a crystal that really has none."], "caution": "Some of these results are doubtful; see the notes after them.", "values": {"surface_energy_J_per_m2": 1.15, "ionisation_energy_eV": 1.84, "electron_affinity_eV": 1.16, "ionisation_energy_hse06_eV": 1.75, "electron_affinity_hse06_eV": 0.29, "gap_at_face_eV": 0.29, "empty_surface_states_below_conduction_bottom_eV": 0.39, "tensile_surface_stress_averaged_over_directions_N_per_m": 0.7, "outer_atoms_move_out_from_slab_middle_A": {"Sr": -0.14}, "moment_within_spheres_of_topmost_atoms_μB": {"Fe": 2.46}, "their_moment_within_spheres_in_the_crystal_μB": {"Fe": 2.44}}, "structure": {"cell": {"a": 6.56, "b": 11.387, "c": 6.558, "beta": 93.45}, "sites": [["Li", "4e", 0, 0.1855, 0.25], ["Sr", "8f", 0.2452, 0.0664, 0.901], ["Fe", "8f", 0.1305, 0.2956, 0.6076], ["N", "4e", 0, 0.5878, 0.25], ["N", "8f", 0.1375, 0.1389, 0.5152]], "relaxed_in": "r²SCAN", "starting_structure": "a calculated one from the Materials Project", "slab": {"atoms": 48, "thickness_A": 17.1, "surface_cell": {"a": 6.56, "b": 6.56, "gamma": 86.5}}}, "ground_state": {"method": "r²SCAN", "program": "dft", "energy_above_hull_meV_per_atom": 0, "magnetic_order": "antiferromagnetic"}, "notes_on_the_results": {"notes": ["Those differ slightly, which adds to the error of any difference between the runs, and can by itself fail a check.", "HSE06 changes the step in potential across the face by 0.7 eV, far more than usual, so its band edges are less sure.", "The remaining notes are on the crystal's structure and ground state.", "Without a U, the gap in r²SCAN of a compound with moments on an open d shell can be several times too narrow."]}, "run_times": {"this_property": ["The learned potential PET-OMat, first guess at the structure, which DFT may not use (16 atoms): 8 s on 4 vCPUs (Intel Xeon).", "The learned potential PET-OMat, screening and relaxations of candidate slabs, 4 runs: from 70 s (at most 96 atoms, 1 face) to 3.8 min (at most 96 atoms, 14 faces) on 16 vCPUs, summing to 8.9 min.", "r²SCAN relaxation in a fixed cell, 9 runs (spin-polarised, cell with vacuum): from 62 s (48 atoms, 16 k-points, 5 steps) to 5.8 min (80 atoms, 24 k-points, 4 steps) on 16 vCPUs (AMD EPYC), summing to 18 min.", "r²SCAN single point, 10 runs (spin-polarised): from 16 s (32 atoms, 9 k-points, cell with vacuum) to 10 min (80 atoms, 54 k-points, cell with vacuum) on 16 vCPUs, summing to 23 min.", "r²SCAN single point (16 atoms, 864 k-points, spin-polarised): 7 s on one H100 GPU.", "r²SCAN single point (16 atoms, 150 k-points, spin-polarised): 93 s on 4 vCPUs (Intel Xeon).", "HSE06 single point with band energies (16 atoms, 32 k-points, bands at 4 k-points, spin-polarised): 54 s on 16 vCPUs (AMD EPYC).", "r²SCAN single point with band energies (16 atoms, 32 k-points, bands at 1 k-point, spin-polarised): 29 s on 4 vCPUs (Intel Xeon).", "r²SCAN single point with band energies, 3 runs (spin-polarised): from 14 s (16 atoms, 90 k-points, bands at 1 k-point) to 2.3 min (48 atoms, 25 k-points, bands at 20 k-points, cell with vacuum) on 16 vCPUs (AMD EPYC), summing to 4.7 min.", "HSE06 single point, 4 runs (spin-polarised, cell with vacuum): from 95 s (32 atoms, 9 k-points) to 9.5 min (48 atoms, 12 k-points) on 16 vCPUs (AMD EPYC), summing to 15 min.", "r²SCAN single point, 3 runs (spin-polarised, cell with vacuum): from 40 s (32 atoms, 9 k-points) to 5.3 min (48 atoms, 25 k-points) on 16 vCPUs (AMD EPYC), summing to 8.5 min.", "r²SCAN single point with band energies (48 atoms, 25 k-points, bands at 20 k-points, spin-polarised, cell with vacuum): 7.5 min on 16 vCPUs (AMD EPYC).", "Together these used 23 vCPU-hours and 7 s of an H100.", "These runs were for 4 cuts of its faces together."]}}